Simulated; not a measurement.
{"formula": "CaZrGeO5", "space_group": "P-1", "property": "point defect", "of": {"defect": "N on O's site", "site": ["O", "2i", 0.3112, 0.891, 0.6251]}, "method": {"name": "DD-RSH-CAM supercell at one k-point, with the atoms held where r²SCAN left them after a search in PBEsol, and corrected for its size", "program": "VASP 6.6.1, with our DFT code for the band gap and the permittivities, and pydefect 0.10.1 for the correction", "known_error": "Four deep acceptors' levels were 0.4 to 1.2 eV deeper than measured."}, "notes": ["The remaining notes are on the crystal's structure and ground state.", "The gap in r²SCAN is typically 20 to 30% too narrow, by our tests."], "caution": "Some of these results are doubtful; see the notes after them.", "structure": {"cell": {"a": 5.579, "b": 5.79, "c": 7.469, "alpha": 104.42, "beta": 101.78, "gamma": 107.29}, "sites": [["Ca", "2i", 0.3462, 0.6811, 0.2052], ["Zr", "1a", 0, 0, 0], ["Zr", "1b", 0, 0, 0.5], ["Ge", "2i", 0.3148, 0.6747, 0.7508], ["O", "2i", 0.0734, 0.6627, 0.8728], ["O", "2i", 0.1028, 0.9303, 0.2509], ["O", "2i", 0.2829, 0.3748, 0.6045], ["O", "2i", 0.3112, 0.891, 0.6251], ["O", "2i", 0.3975, 0.2459, 0.0567]], "relaxed_in": "r²SCAN", "starting_structure": "a calculated one from the Materials Project"}, "values": {"host_band_gap_eV": 7.32, "stable_charges": [3, 2, 1, 0, -1], "further_charges_may_be_stable": true, "transition_levels": [{"charges": "+3/+2", "above_valence_band_eV": 2.73, "below_conduction_band_eV": 4.6}, {"charges": "+2/+1", "above_valence_band_eV": 3.19, "below_conduction_band_eV": 4.13}, {"charges": "+1/0", "above_valence_band_eV": 3.22, "below_conduction_band_eV": 4.11}, {"charges": "0/-1", "above_valence_band_eV": 3.6, "below_conduction_band_eV": 3.72}]}, "ground_state": {"method": "r²SCAN", "program": "our DFT code", "energy_above_hull_meV_per_atom": 10, "magnetic_order": "none"}, "notes_on_the_results": {"notes": ["Charges from +3 to −1 were calculated, in a supercell of 80 atoms whose images lie 10.5 Å apart. There, at one mean-value k-point, away from Γ, VASP relaxed 19 defect structures with PBEsol, and then, with r²SCAN, the best at each charge that the defect held. A relaxation stops, often at its first step in the second functional, once it is predicted to gain under 4 meV more in the first or 8 meV in the second, and that gain is counted. One that runs out of steps may have up to 50 meV left. The size correction (after Kumagai and Oba) uses a static permittivity of 13 to 20 by axis. Of three sites it is on the one that is lowest at a charge of −1, by 0.09 and 0.28 eV in PBEsol. Its other charges were started only there, and on another site its levels may differ. Of the five sites that O has, only three were calculated.", "VASP then ran DD-RSH-CAM on five of the defect's structures and on the perfect cell, with the atoms held. Those are the states that were stable in r²SCAN or might become so, and the hybrid hasn't tested any other charge. The valence-band top is the perfect cell's highest level, moved by r²SCAN's step from its k-point to the true top, and the gap of 7.3 eV is DD-RSH-CAM's by our DFT code. DD-RSH-CAM's share of exact exchange falls from 100% at short range to 28% at long range, which is the inverse of the crystal's electronic permittivity, and is half way between at 0.3 Å. Where a band edge is made of d levels whose shell isn't full, DD-RSH-CAM's gap can be far too wide: by 1 to 3 eV in the monoxides from MnO to NiO (Liu et al., 2020, J. Phys.: Condens. Matter 32, 015502). In our tests it is 0.7 eV too wide in TiO₂, whose shell is empty, and in LiCoO₂, whose cobalt has no moment, it is 6.5 eV where HSE06 gives 4.2.", "As the Fermi level rises through the gap, the defect's charge goes from +3 to +2, then +1, then 0, then −1. (+3/+2) lies 2.73 eV above the valence-band top and 4.60 eV below the conduction-band bottom. (+2/+1) lies 3.19 eV above the valence-band top and 4.13 eV below the conduction-band bottom. (+1/0) lies 3.22 eV above the valence-band top and 4.11 eV below the conduction-band bottom. (0/−1) lies 3.60 eV above the valence-band top and 3.72 eV below the conduction-band bottom.", "Counting from the valence-band top, the study from r²SCAN's energies, in HSE06's gap of 5.7 eV, has (+3/+2) at 1.59 eV; (+2/+1) at 1.94 eV; (+1/0) at 1.94 eV; (0/−1) at 2.31 eV. That puts (+3/+2) 4.08 eV, (+2/+1) 3.73 eV, (+1/0) 3.73 eV and (0/−1) 3.35 eV below HSE06's conduction-band bottom.", "At a charge of −1, it has 1 Ge at 1.76 Å, 1 Zr at 2.07 Å and 2 Ca at 2.47 Å, where O had 1 Ge at 1.74 Å, 1 Zr at 2.14 Å and 1 Ca at 2.46 Å. At a charge of 0, with one unpaired electron and 81% of the atoms' spin on one N, it has 1 Ge at 1.81 Å, 1 Zr at 2.19 Å and 1 Ca at 2.44 Å, where O had 1 Ge at 1.74 Å, 1 Zr at 2.14 Å and 1 Ca at 2.46 Å. At a charge of +1, it has 1 O at 1.49 Å, 1 Ge at 1.85 Å, 1 Zr at 2.17 Å and 1 Ca at 2.44 Å, where O had 1 Ge at 1.74 Å, 1 Zr at 2.14 Å and 1 Ca at 2.46 Å, and lies 0.6 Å off the site, and one O atom has moved 1.1 Å towards the defect's site. At a charge of +2, with one unpaired electron and 94% of the atoms' spin on one N and one O, it has 1 O at 1.34 Å, 1 Ge at 1.92 Å and 1 Zr at 2.27 Å, where O had 1 Ge at 1.74 Å, 1 Zr at 2.14 Å and 1 Ca at 2.46 Å (of which 1 Ca is now 2.71 Å away), and lies 0.6 Å off the site, and one O atom has moved 1.2 Å towards the defect's site. At a charge of +3, with two unpaired electrons and 72% of the atoms' spin on one N, it has 1 O at 1.29 Å and 1 Ca at 2.66 Å, where O had 1 Ge at 1.74 Å, 1 Zr at 2.14 Å and 1 Ca at 2.46 Å (of which 1 Zr is now 3.45 Å away and 1 Ge is now 2.31 Å away), and lies 1.4 Å off the site, and one O atom has moved 1.9 Å towards the defect's site.", "At a charge of +3, DD-RSH-CAM leaves a force of 1.4 eV/Å, net of any in the perfect cell, on an atom, so that state might gain up to some tenths of an eV by relaxing.", "At a charge of +3 and +1 at least one starting structure didn't settle, or rearranged the whole cell, and is left out.", "No charge more positive than +3 was calculated, though it may reach one, so a level may be missing. Each charge's spin was chosen at a k-point that splits degenerate levels, and in PBEsol unless another came close there, so a higher one may be the true one. Only the nearest neighbours are listed, so longer bonds may be left out.", "The charge +1 is stable by only 0.02 eV, which is within this method's error, so it may not be stable at all."]}, "run_times": {"this_property": ["Our DFT code, r²SCAN DFPT permittivity and Born charges with their ground state (16 atoms, 48 k-points, further k-points of its own for the field's response): 18 s on 16 vCPUs (AMD EPYC).", "Our DFT code, RPA@r²SCAN dielectric matrix at one q-point with its ground state (16 atoms, 4 k-points, 888 empty bands, 150 eV screening cutoff): 23 s on 16 vCPUs (AMD EPYC).", "Our DFT code, DD-RSH-CAM single point (16 atoms, 36 k-points): 68 s on 16 vCPUs (AMD EPYC).", "Our DFT code, DD-RSH-CAM's screened stand-in single point with band energies (16 atoms, 36 k-points, bands at 2 k-points): 89 s on 16 vCPUs (AMD EPYC).", "Our DFT code, r²SCAN single point (16 atoms, 48 k-points): 13 s on 4 vCPUs (AMD EPYC).", "Our DFT code, HSE06 single point with band energies (16 atoms, 36 k-points, bands at 2 k-points): 76 s on 16 vCPUs (AMD EPYC).", "Our DFT code, r²SCAN single point with band energies (16 atoms, 120 k-points, bands at 4 k-points): 9 s on 16 vCPUs (AMD EPYC).", "Our DFT code, r²SCAN DFPT Γ-point phonons, permittivity and Born charges with their ground state (16 atoms, 48 k-points, further k-points of its own for the field's response): 41 s on 16 vCPUs (AMD EPYC).", "pydefect, finite-size charge corrections, 24 runs: 2 to 4 s each on 4 vCPUs (AMD EPYC), summing to 59 s.", "Its runs, timed or not, include those on the perfect crystal, and the semilocal search for the defect's structures."]}}